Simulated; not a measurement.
{"formula": "FeH2P3O10", "space_group": "P2_1/c", "property": "band gap", "method": {"name": "HSE06, without phonons or spin–orbit coupling", "program": "dft", "known_error": "In our tests on 44 magnetic insulators of 3d metals, HSE06 missed the measured gap, mostly an edge of absorption, by 0.7 eV on average, and was usually too wide."}, "notes": ["Excitations within a partly filled d shell can absorb light far below this gap.", "Coordinates of k are in the reciprocal axes of the conventional cell.", "The remaining notes are on the crystal's structure and ground state.", "r²SCAN+U can choose the wrong magnetic order, or give one to a crystal that really has none."], "structure": {"cell": {"a": 7.408, "b": 8.845, "c": 12.386, "beta": 112.93}, "sites": [["Fe", "4e", 0.2516, 0.0687, 0.2065], ["H", "4e", 0.2211, 0.1426, 0.4419], ["H", "4e", 0.2426, 0.6779, 0.8876], ["P", "4e", 0.1441, 0.108, 0.7917], ["P", "4e", 0.2084, 0.62, 0.4765], ["P", "4e", 0.352, 0.1077, 0.6325], ["O", "4e", 0.0098, 0.1424, 0.0755], ["O", "4e", 0.0716, 0.5742, 0.7528], ["O", "4e", 0.2002, 0.2282, 0.3149], ["O", "4e", 0.2044, 0.0831, 0.5048], ["O", "4e", 0.2281, 0.0392, 0.7032], ["O", "4e", 0.2594, 0.0201, 0.9093], ["O", "4e", 0.3018, 0.5827, 0.6043], ["O", "4e", 0.3184, 0.7417, 0.9547], ["O", "4e", 0.3973, 0.2288, 0.1654], ["O", "4e", 0.4711, 0.5087, 0.8409]], "relaxed_in": "r²SCAN+U (U = 2.5 eV on Fe)", "starting_structure": "a calculated one from the Materials Project"}, "values": {"band_gap_eV": 4.41, "gap_type": "direct", "valence_top_at": "zone-boundary point k = (0.5, 0, 0)", "conduction_bottom_at": "zone-boundary point k = (0.5, 0, 0)", "least_direct_gap_eV": 4.41, "sizes_of_the_largest_moments_within_atomic_spheres_μB": {"Fe": 4.08}}, "ground_state": {"method": "r²SCAN+U", "program": "dft", "energy_above_hull_meV_per_atom": 0, "band_gap_eV": 3.22, "magnetic_order": "antiferromagnetic"}, "run_times": {"this_property": ["HSE06 single point with band energies (64 atoms, 12 k-points, bands at 6 k-points, spin-polarised): 60 s on 32 vCPUs (AMD EPYC)."]}}